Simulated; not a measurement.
{"formula": "SrAcAgS3", "space_group": "Cmcm", "property": "spin–orbit splittings at the band edges", "method": {"name": "r²SCAN with spin–orbit coupling", "program": "dft", "known_error": "In our tests on 11 semiconductors with no atom heavier than tellurium, r²SCAN's split-off energies were typically 5% under the measured ones (in Carrier and Wei, arXiv:cond-mat/0403409), while its gaps are usually too narrow, and its spin splittings have had only one test against measurement (Sakano et al., arXiv:1205.3005)."}, "notes": ["The bands, and so the gap, were made self-consistent with spin–orbit coupling, with no atom moved.", "The crystal has an inversion, which with time reversal keeps every level twofold, so no band's spins are split.", "Coordinates of k are in the reciprocal axes of the conventional cell.", "The remaining notes are on the crystal's structure and ground state.", "r²SCAN+rVV10 puts Cu's and Ag's filled d levels too high, so such a compound's gap is typically 0.6 to 1.1 eV too narrow, and can close."], "values": {"r²SCAN_gap_without_the_coupling_eV": 2.42, "r²SCAN_gap_with_the_coupling_eV": 2.43, "valence_top_at": "Γ", "conduction_bottom_at": "zone-boundary point k = (0, 1, 0)", "valence_spin_splitting_meV": 0, "valence_spin_splitting_coefficient_α_eV_Å": 0, "conduction_spin_splitting_meV": 0, "conduction_spin_splitting_coefficient_α_eV_Å": 0}, "structure": {"cell": {"a": 4.202, "b": 13.273, "c": 11.127}, "sites": [["Ag", "4c", 0, 0.4768, 0.25], ["Sr", "4c", 0, 0.7528, 0.25], ["Ac", "4a", 0, 0, 0], ["S", "4c", 0, 0.0906, 0.25], ["S", "8f", 0, 0.354, 0.0763]], "relaxed_in": "r²SCAN+rVV10", "starting_structure": "a calculated one from the Alexandria database"}, "ground_state": {"method": "r²SCAN+rVV10", "program": "dft", "energy_above_hull_meV_per_atom": 77, "magnetic_order": "none"}, "notes_on_the_results": {"notes": ["Without the coupling, the valence edge at Γ has three levels within 74 meV. With it, the second pair of levels there lies 14 meV lower than the first, and the third 78 meV lower. The closest fit to one threefold level has a split-off energy of under 1 meV. That doesn't count as a value, since the fit misses one of the levels by 7.3 meV.", "Without the coupling, the conduction edge isn't a threefold level that lies clear of the other bands, so it gets no split-off energy."]}, "run_times": {"this_property": ["r²SCAN single point, 2 runs (12 atoms): 28 s (40 k-points) and 44 s (144 k-points) on 4 vCPUs (Intel Xeon).", "r²SCAN single point with band energies, 3 runs (12 atoms, 40 k-points): from 25 s (bands at 8 k-points) to 54 s (bands at 52 k-points) on 4 vCPUs (Intel Xeon), summing to 1.8 min.", "r²SCAN+SOC single point with band energies (12 atoms, 40 k-points, with a search for the band edges over many further k-points): 6.4 min on 16 vCPUs (Intel Xeon).", "Together these used 1.9 vCPU-hours."]}}